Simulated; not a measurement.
{"property": "core-level binding energies and their shifts (XPS)", "surface": "hydroxylated wurtzite ZnO(0001), with 5.6 bridging OH per nm²", "species": "ZnEt2 (diethylzinc), after a reaction on the surface. It is split into C2H5Zn (bonded to the surface's O) and C2H5 (bonded to the surface's Zn). Within the adsorbate 1 Zn–C bond opened. Within the slab 5 Zn–O bonds opened.", "structure_from": "r²SCAN+rVV10 in our DFT code relaxed it, after a search with a learned potential. That search was for the whole adsorbate and met this product on the way, so other products may lie lower, and the barrier to it wasn't calculated. In that functional it lies at -1.90 eV from the clean slab and the free adsorbate.", "series": ["Core levels of the products of the adsorption of compounds of Zn on hydroxylated wurtzite ZnO(0001), with 5.6 bridging OH per nm², changing the ligands", "Core levels of the products of the adsorption of ZnEt2 on hydroxylated (0001) faces of semiconductors, changing the compound", "Core levels of the products of the adsorption of ZnEt2 on hydroxylated crystalline oxides, changing the oxide"], "slab": "The slab was cut from the bulk crystal, with 4 bilayers, of which the lowest 2 are held. It has one OH for every two top Zn, at places that were sought with the learned potential PET-MAD and ranked in r²SCAN+rVV10. Its back has H on half of the O, which fills its bands. Here its cell has 22 H, 54 O, 49 Zn and 4 C in all, on 1.08 nm², which makes 0.92 of the added species per nm². The slab is undoped, so the field of the crystal's spontaneous polarisation isn't screened by carriers.", "definition": "A binding energy is the energy that takes one electron out of that atom's core shell, with the other electrons relaxed and the nuclei held, as in the main line of an X-ray photoelectron spectrum (XPS). It counts from the clean face's vacuum level, with the substrate's own lines held where they are on the clean face, as spectra are aligned in practice. A measured spectrum counts from the sample's Fermi level, and so lies several eV lower, so it's the distances between the lines here, the substrate's included, that compare with one. A shift is this line less the other, so that a positive one is a higher binding energy. Its initial-state part is the change in the depth of the shell's Kohn–Sham level without a hole, and its final-state part is the rest, which is negative where the hole is better screened. Satellites, multiplets and vibrations are left out.", "method": "Plane-wave PAW DFT in VASP 6.6.1, in r²SCAN, HSE06 and PBEsol, all on that one structure, with a cutoff of 450 eV, real-space projectors, Gaussian smearing of 0.05 eV, the Γ point, and the Coulomb kernel cut off across the vacuum. The PAW files are H, O, Zn and C. Each energy is the difference of two self-consistent total energies, with and without the hole (ΔSCF). The hole is spherical and has no spin, and the rest of the core is frozen. The runs have no spin. The electron leaves the slab. Our own classical correction turns the thin slab, with a hole in every cell, into a thick solid with one hole. It treats the hole as a charge in a layered dielectric (after Komsa and Pasquarello, Phys. Rev. Lett. 110, 095505, 2013), whose permittivity is the slab's own answer to a field in r²SCAN. With a hole the bands' fillings are held, with few or no empty bands, so VASP's warnings of too few bands and of their order are expected. The energy is minimised until a step gains under 3 meV, or for at most 16 steps (twice, if those still gain over 30), in PBEsol from the ground state's orbitals, and then in each other functional from the last one's. That aims at the state which grows out of the ground state, though where the hole pulls an empty level down, electrons can drift into it. Charges are Bader's, from critic2, and count the hole's own. They're only a rough guide to a shift, since a hole makes its atom's basin swell, and the border between two atoms of one element moves easily. So a species' gain of Bader electrons overstates what the hole draws from the slab, most of all where its atom is bonded to the surface. A bond here is a distance within about 0.4 Å of the sum of two covalent radii.", "scale": "The calculation gives only differences, so each functional is made to match one measured line of each element, which no shift depends on: Zn 2p3/2 at 1021.8 eV from the Fermi level in zinc (as given by the X-Ray Data Booklet), with HSE06 made to match r²SCAN on ZnMe2 gas instead; C 1s at 290.84 eV in CH4 gas (as given by Wang and Chong, 2025); O 1s at 539.9 eV in H2O gas (as given by Ozaki et al., 2016). ", "known_errors": "Our lab check was on OH, water and small molecules on oxides, half of them on TiO₂. r²SCAN missed 14 measured shifts between two lines of one element in one sample by 0.30 eV on average, or 11% of their mean size (HSE06 by 0.31 eV and PBEsol by 0.29 eV), and by 1.1 at most, and had the right sign in 14 of the 14 of 0.2 eV or more. It missed 4 distances between lines of unlike elements by 0.34 eV on average, or 0.16% (HSE06 by 0.26 eV and PBEsol by 0.53 eV), and by 0.5 at most. That met our own marks. It had no case like this one, with such a species on this sort of substrate, so these values' errors may be larger. The scale of Zn is set in a metallic crystal, and carries over to other materials less well. On such scales r²SCAN's binding energies of gases were off from measurements by -0.1 to +0.1 eV for Sn, -1.2 to -0.3 eV for Ti, -1.1 to -0.3 eV for Cr, +0.3 to +0.4 eV for Fe and +0.2 to +0.9 eV for Co (at most 0.3%), and no other element was tested. A distance between such a line and another element's has that error too, and shifts between like compounds should be surer. On the molecules by which we chose the PAW files, r²SCAN's shifts differed on average from those of all-electron PySCF, whose whole core relaxes, by 0.14 eV for Zn (6%; 3 molecules; 0.29 eV in the final-state part alone), 0.05 eV for C (1%; 10 molecules; 0.03 eV in the final-state part alone) and 0.03 eV for O (2%; 8 molecules; 0.05 eV in the final-state part alone). In tests on a few insulators and semiconductors, a line moved by 0.03 eV on average and 0.16 at most with the holes twice as far apart, at the same coverage (21 holes, in PBEsol); by 0.03 eV on average and 0.10 at most with a thicker slab (9 holes, in PBEsol); by 0.01 eV on average and 0.08 at most with a finer k-mesh (15 holes, in PBEsol); by 0.03 eV on average and 0.13 at most with a cutoff of 600 eV and exact projectors (9 holes, in r²SCAN). Between our thin slabs of one compound, the distance of the substrate's own lines from each other varies by up to about 0.4 eV (0.7 in SrTiO₃). No shift of a surface species from a free molecule was checked against measurements, and such a one also has the error of the face's vacuum level. The lines are for this coverage, and include the field of the species in the other cells. In three PBEsol tests outside metals, a quarter of the coverage moved a line by 0.14 to 0.37 eV, or 14 to 27% of the species' change to the vacuum level. A line also depends on its structure: bonds 0.02 Å shorter moved one molecule's Hf 4f by 0.22 eV.", "substrate": {"about": "Its own lines are of a hole on one atom near the clean slab's middle, which is only 5 Å under its outermost atoms, moved by their initial-state shifts to the mean of that element's atoms there.", "doubt": "This polar slab has a field of its own, which tilted the inner levels by about 0.14 eV a bilayer in a PBEsol test of one ending. That lowers the top's lines against the substrate's own by roughly 0.2 eV, which isn't taken out, and can be most of a shift.", "binding_energy_eV": {"Zn 2p3/2": {"r²SCAN": 1024.07, "HSE06": 1024.06, "PBEsol": 1024.09}, "O 1s": {"r²SCAN": 533.28, "HSE06": 533.11, "PBEsol": 533.52}}, "standard_deviation_of_those_atoms'_levels_in_r²SCAN_eV": {"Zn": 0.13, "O": 0.07}, "electronic_permittivity_in_the_slab's_middle_in_r²SCAN": 4.7, "change_of_the_vacuum_level_from_the_clean_face's_in_r²SCAN_eV": 1.29}, "lines": [{"line": "Zn 2p3/2", "atom": "Zn1", "which_is": "Zn in C2H5Zn, bonded to C, and to 2 O of the surface", "atoms_like_it_with_itself": 1, "bond_lengths_ang": {"C": [1.95], "surface O": [1.89, 1.99]}, "height_over_the_clean_face's_outermost_heavy_atom_ang": 1.8, "binding_energy_eV": {"r²SCAN": 1024.8, "HSE06": 1024.8, "PBEsol": 1024.81}, "shifts": [{"from": "the substrate's own line", "eV": {"r²SCAN": 0.73, "HSE06": 0.74, "PBEsol": 0.72}, "initial-state_part_in_r²SCAN_eV": 0.61, "final-state_part_in_r²SCAN_eV": 0.12}, {"from": "free ZnEt2's Zn bonded to 2 C", "eV": {"r²SCAN": -3.61, "HSE06": -3.6, "PBEsol": -3.56}, "initial-state_part_in_r²SCAN_eV": -2.69, "final-state_part_in_r²SCAN_eV": -0.92}], "in_r²SCAN": {"bader_charge_without_and_with_the_hole_e": [1.04, 1.6], "species'_gain_of_bader_electrons_with_the_hole": 0.24, "correction_for_the_hole's_images_already_included_eV": 3.42}}, {"line": "C 1s", "atom": "C2", "which_is": "C in C2H5, bonded to 2 H and C, and to Zn of the surface", "atoms_like_it_with_itself": 1, "bond_lengths_ang": {"H": [1.1, 1.1], "C": [1.53], "surface Zn": [2.0]}, "height_over_the_clean_face's_outermost_heavy_atom_ang": 0.9, "binding_energy_eV": {"r²SCAN": 286.43, "HSE06": 286.39, "PBEsol": 286.62}, "shifts": [{"from": "free ZnEt2's C bonded to 2 H, C and Zn", "eV": {"r²SCAN": -3.02, "HSE06": -3.08, "PBEsol": -3.0}, "initial-state_part_in_r²SCAN_eV": -1.42, "final-state_part_in_r²SCAN_eV": -1.6}], "in_r²SCAN": {"bader_charge_without_and_with_the_hole_e": [-0.22, -1.11], "species'_gain_of_bader_electrons_with_the_hole": 0.38, "correction_for_the_hole's_images_already_included_eV": 3.21}}, {"line": "C 1s", "atom": "C3", "which_is": "C in C2H5Zn, bonded to 2 H, C and Zn", "atoms_like_it_with_itself": 1, "bond_lengths_ang": {"H": [1.09, 1.09], "C": [1.53], "Zn": [1.95]}, "height_over_the_clean_face's_outermost_heavy_atom_ang": 3.6, "binding_energy_eV": {"r²SCAN": 286.91, "HSE06": 286.86, "PBEsol": 287.14}, "shifts": [{"from": "free ZnEt2's C bonded to 2 H, C and Zn", "eV": {"r²SCAN": -2.55, "HSE06": -2.61, "PBEsol": -2.48}, "initial-state_part_in_r²SCAN_eV": -1.54, "final-state_part_in_r²SCAN_eV": -1.01}], "in_r²SCAN": {"bader_charge_without_and_with_the_hole_e": [-0.28, -1.12], "species'_gain_of_bader_electrons_with_the_hole": 0.22, "correction_for_the_hole's_images_already_included_eV": 3.69}}, {"line": "C 1s", "atom": "C4", "which_is": "C in C2H5, bonded to 3 H and C", "atoms_like_it_with_itself": 1, "bond_lengths_ang": {"H": [1.09, 1.1, 1.1], "C": [1.53]}, "height_over_the_clean_face's_outermost_heavy_atom_ang": 1.5, "binding_energy_eV": {"r²SCAN": 287.69, "HSE06": 287.67, "PBEsol": 287.72}, "shifts": [{"from": "free ZnEt2's C bonded to 3 H and C", "eV": {"r²SCAN": -2.68, "HSE06": -2.7, "PBEsol": -2.68}, "initial-state_part_in_r²SCAN_eV": -1.18, "final-state_part_in_r²SCAN_eV": -1.5}], "in_r²SCAN": {"bader_charge_without_and_with_the_hole_e": [0.04, -1.08], "species'_gain_of_bader_electrons_with_the_hole": 0.21, "correction_for_the_hole's_images_already_included_eV": 3.29}}, {"line": "C 1s", "atom": "C5", "which_is": "C in C2H5Zn, bonded to 3 H and C", "atoms_like_it_with_itself": 1, "bond_lengths_ang": {"H": [1.09, 1.1, 1.1], "C": [1.53]}, "height_over_the_clean_face's_outermost_heavy_atom_ang": 3.8, "binding_energy_eV": {"r²SCAN": 288.08, "HSE06": 288.05, "PBEsol": 288.18}, "shifts": [{"from": "free ZnEt2's C bonded to 3 H and C", "eV": {"r²SCAN": -2.29, "HSE06": -2.32, "PBEsol": -2.23}, "initial-state_part_in_r²SCAN_eV": -1.32, "final-state_part_in_r²SCAN_eV": -0.97}], "in_r²SCAN": {"bader_charge_without_and_with_the_hole_e": [0.02, -1.08], "species'_gain_of_bader_electrons_with_the_hole": 0.16, "correction_for_the_hole's_images_already_included_eV": 3.74}}, {"line": "Zn 2p3/2", "atom": "Zn6", "which_is": "surface Zn bonded to 3 O, and to C of the species", "atoms_like_it_with_itself": 1, "bond_lengths_ang": {"O": [1.98, 2.12, 2.14], "species C": [2.0]}, "height_over_the_clean_face's_outermost_heavy_atom_ang": -1.0, "binding_energy_eV": {"r²SCAN": 1024.02, "HSE06": 1023.99, "PBEsol": 1024.02}, "shifts": [{"from": "the substrate's own line", "eV": {"r²SCAN": -0.05, "HSE06": -0.07, "PBEsol": -0.06}, "initial-state_part_in_r²SCAN_eV": 0.21, "final-state_part_in_r²SCAN_eV": -0.26}], "in_r²SCAN": {"bader_charge_without_and_with_the_hole_e": [1.09, 1.65], "correction_for_the_hole's_images_already_included_eV": 3.01}}, {"line": "O 1s", "atom": "O7", "which_is": "surface O bonded to H and Zn, and to Zn of the species", "atoms_like_it_with_itself": 2, "bond_lengths_ang": {"H": [0.97], "Zn": [1.96], "species Zn": [1.89]}, "hydrogen_bonds": ["donated to O, 1.97 Å from the H"], "height_over_the_clean_face's_outermost_heavy_atom_ang": 0.6, "binding_energy_eV": {"r²SCAN": 534.38, "HSE06": 534.27, "PBEsol": 534.47}, "shifts": [{"from": "the substrate's own line", "eV": {"r²SCAN": 1.1, "HSE06": 1.15, "PBEsol": 0.95}, "initial-state_part_in_r²SCAN_eV": 0.02, "final-state_part_in_r²SCAN_eV": 1.08}], "in_r²SCAN": {"bader_charge_without_and_with_the_hole_e": [-1.31, -0.83], "range_of_the_like_atoms'_initial-state_shifts_from_this_one_eV": [0.0, 0.12], "correction_for_the_hole's_images_already_included_eV": 3.2}}, {"line": "Zn 2p3/2", "atom": "Zn8", "which_is": "surface Zn bonded to 4 O", "atoms_like_it_with_itself": 3, "bond_lengths_ang": {"O": [1.95, 1.96, 1.99, 2.12]}, "height_over_the_clean_face's_outermost_heavy_atom_ang": -1.3, "binding_energy_eV": {"r²SCAN": 1024.68, "HSE06": 1024.75, "PBEsol": 1024.62}, "shifts": [{"from": "the substrate's own line", "eV": {"r²SCAN": 0.61, "HSE06": 0.69, "PBEsol": 0.53}, "initial-state_part_in_r²SCAN_eV": 0.4, "final-state_part_in_r²SCAN_eV": 0.21}], "in_r²SCAN": {"bader_charge_without_and_with_the_hole_e": [1.29, 1.84], "range_of_the_like_atoms'_initial-state_shifts_from_this_one_eV": [-0.1, 0.01], "correction_for_the_hole's_images_already_included_eV": 2.97}}, {"line": "O 1s", "atom": "O9", "which_is": "surface O bonded to H and 2 Zn", "atoms_like_it_with_itself": 1, "bond_lengths_ang": {"H": [0.96], "Zn": [2.06, 2.06]}, "hydrogen_bonds": ["accepted from O, 1.97 Å from the H"], "height_over_the_clean_face's_outermost_heavy_atom_ang": 0.2, "binding_energy_eV": {"r²SCAN": 534.57, "HSE06": 534.48, "PBEsol": 534.68}, "shifts": [{"from": "the substrate's own line", "eV": {"r²SCAN": 1.29, "HSE06": 1.36, "PBEsol": 1.15}, "initial-state_part_in_r²SCAN_eV": 0.27, "final-state_part_in_r²SCAN_eV": 1.02}], "in_r²SCAN": {"bader_charge_without_and_with_the_hole_e": [-1.28, -0.8], "correction_for_the_hole's_images_already_included_eV": 3.07}}], "agreement_of_the_functionals": {"shifts_whose_sign_they_agree_on": 9, "shifts_whose_sign_they_disagree_on": 0, "other_shifts_within_0.1_eV_of_zero_in_one_or_more": 1, "their_mean_span": "0.10 eV, or 6% of the shifts' mean size"}, "clean_face's_top_atoms'_binding_energies_in_r²SCAN_eV": ["O bonded to H and 3 Zn, 0.0 Å deep: 534.63", "Zn bonded to 5 O, 1.1 Å deep: 1024.53", "Zn bonded to 4 O, 1.4 Å deep: 1024.38", "O bonded to 4 Zn, 1.7 Å deep: 533.29", "O bonded to 4 Zn, 2.1 Å deep: 533.06"], "structure": {"about": "In Å, with z along the outward normal. The atoms with lines are numbered, and the rest of the species and the slab's nearest atoms follow.", "cell_ang": [[11.174, 0.0, 0.0], [-5.587, 9.677, 0.0], [0.0, 0.0, 26.0]], "atoms": ["Zn1 0.00 0.00 0.00", "C2 3.05 0.19 -0.87", "C3 0.52 0.46 1.82", "C4 3.24 -1.19 -0.23", "C5 0.67 1.97 2.01", "Zn6 2.30 0.22 -2.72", "O7 -0.38 -1.44 -1.17", "Zn8 2.20 -6.40 -3.10", "O9 0.93 -3.94 -1.61", "H 3.70 -1.15 0.76", "H 2.29 -1.72 -0.12", "H 3.88 -1.83 -0.85", "H 4.03 0.69 -0.93", "H 2.47 0.83 -0.19", "H -0.27 2.50 1.83", "H 0.99 2.24 3.03", "H 1.42 2.39 1.33", "H 1.45 -0.05 2.07", "H -0.23 0.07 2.53", "H 1.23 -4.56 -0.94", "H 0.07 -2.28 -0.98", "O 3.21 -7.97 -3.67", "O 0.38 -6.11 -3.79", "Zn -0.53 -1.31 -3.12", "O 0.57 0.23 -3.67", "O 3.24 -4.75 -3.48", "O -0.57 1.54 -1.13", "Zn 2.17 -3.11 -3.03", "Zn -0.39 -4.46 -3.10", "O 3.22 -1.52 -3.53", "O 1.20 -7.75 -1.81", "O 3.22 1.99 -3.50", "H -0.43 2.35 -0.63", "O 0.41 -2.85 -3.87", "Zn 5.12 -1.41 -3.12", "Zn 5.13 1.92 -3.11", "H 6.62 -1.40 -0.84", "H 1.18 -7.76 -0.85", "O 6.72 -1.40 -1.79", "Zn 2.06 -9.47 -2.94", "Zn 3.23 -7.89 -5.62", "O 2.30 -6.24 -6.23", "Zn 3.23 -4.64 -5.53"]}, "run_times": ["the ground state of a slab in VASP, in PBEsol and then r²SCAN and then HSE06, with its answer to a field (129 atoms): 2,334 s on 16 vCPUs (AMD EPYC).", "a core hole of a slab in VASP, in PBEsol and then r²SCAN and then HSE06, 9 runs (129 atoms): 1,151 to 2,009 s each on 16 vCPUs (AMD EPYC, Intel Xeon)."]}